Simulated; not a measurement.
{"formula": "RbNa2ScBr6", "space_group": "R3", "property": "electric field gradients and quadrupole couplings", "method": {"name": "r²SCAN+rVV10", "program": "dft", "known_error": "In our tests on 74 crystals, 83 quadrupole couplings of various elements lay typically 10% from the measured ones, and within 25% four times in five, though small ones can be far off."}, "notes": ["The gradients are for atoms at rest. Vzz is the tensor's principal value of largest size. A coupling is the size of eQVzz/h, for the isotope's tabulated quadrupole moment Q (Stone, IAEA, INDC(NDS)-0833, 2021). A site's number counts its element's sites in the structure's order.", "The remaining notes are on the crystal's structure and ground state.", "The gap of a halide in r²SCAN+rVV10 is typically 25 to 35% too narrow, by our tests."], "structure": {"cell": {"a": 7.364, "c": 20.139}, "sites": [["Rb", "3a", 0, 0, 0], ["Na", "3a", 0, 0, 0.1946], ["Na", "3a", 0, 0, 0.7162], ["Sc", "3a", 0, 0, 0.5257], ["Br", "9b", 0.0299, 0.3643, 0.1193], ["Br", "9b", 0.0904, 0.7342, 0.2748]], "relaxed_in": "r²SCAN+rVV10", "starting_structure": "a calculated one from the Alexandria database"}, "values": {"sites": {"Rb": {"Vzz_1e21_V_per_m2": 2.29, "asymmetry": 0.0, "isotope": "87Rb", "quadrupole_coupling_size_MHz": 7.4, "highest_NQR_line_MHz": 3.7}, "Na1": {"Vzz_1e21_V_per_m2": 0.21, "asymmetry": 0.0, "isotope": "23Na", "quadrupole_coupling_size_MHz": 0.527, "highest_NQR_line_MHz": 0.264}, "Na2": {"Vzz_1e21_V_per_m2": -0.103, "asymmetry": 0.0, "isotope": "23Na", "quadrupole_coupling_size_MHz": 0.259, "highest_NQR_line_MHz": 0.129}, "Sc": {"Vzz_1e21_V_per_m2": -0.38, "asymmetry": 0.0, "isotope": "45Sc", "quadrupole_coupling_size_MHz": 2.01, "highest_NQR_line_MHz": 0.431}, "Br1": {"Vzz_1e21_V_per_m2": 13.0, "asymmetry": 0.52, "Vzz_axis": "towards a neighbouring Sc", "isotope": "79Br", "quadrupole_coupling_size_MHz": 97.4, "highest_NQR_line_MHz": 50.8}, "Br2": {"Vzz_1e21_V_per_m2": 11.1, "asymmetry": 0.51, "Vzz_axis": "towards a neighbouring Sc", "isotope": "79Br", "quadrupole_coupling_size_MHz": 82.6, "highest_NQR_line_MHz": 43.0}}}, "ground_state": {"method": "r²SCAN+rVV10", "program": "dft", "energy_above_hull_meV_per_atom": 47, "magnetic_order": "none"}, "notes_on_the_results": {"notes": ["By Löwdin's projections, Br1's p orbital along the axis of Vzz holds 1.79 electrons, and the two across it 1.91 each on average; Br2's p orbital along the axis of Vzz holds 1.79 electrons, and the two across it 1.91 each on average. These counts move charge from anions to cations, so they compare only between sites with like neighbours, and to about 0.03 electron. In our tests an imbalance of under 0.2 electron followed the gradient poorly."]}, "run_times": {"this_property": ["r²SCAN+rVV10 single point with electric field gradients (10 atoms, 5×5×5 k-mesh): 41 s on 4 vCPUs (Intel Xeon).", "r²SCAN+rVV10 single point (10 atoms, 5×5×5 k-mesh): 43 s on 4 vCPUs (Intel Xeon).", "Together these used 5.6 vCPU-minutes."]}}